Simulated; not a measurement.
{"formula": "CaAu2Ge2", "space_group": "I4/mmm", "property": "optical response and colour of a metal", "method": {"name": "r²SCAN", "program": "dft", "known_error": "In our tests on 21 metals, its reflectance near 633 nm missed the measured one by 4 percentage points in the median, but by 19 to 28 in copper, TiN and AuAl₂, and in an earlier test by 38 in VN."}, "notes": ["The spectrum is that of independent particles, without local fields or spin–orbit coupling. The free electrons' damping isn't calculated, but taken as 0.1 eV. The transitions between bands are smeared by 0.1 eV, and their lifetimes, which would smooth peaks and dips, are left out.", "A reflectance is a flat surface's at normal incidence, and the colour is that of its mirror reflection in daylight. They and ε are means over polarisations. The film is free-standing and has that mean ε, and the sunlight is AM1.5G. The sphere is far smaller than the wavelength, and a value for a range is a mean over photon energy. The dip is the lowest clear local minimum from 390 to 750 nm, and its place is only rough.", "r²SCAN puts the filled d bands of Au too high, so any transitions from them begin too low, in a true metal by some tenths of an eV.", "The lowest plasmon is taken as the first energy at which ε₁ rises through zero with an ε₂ under 2, or under 5 if that zero is sharp. The strongest peak of energy loss can lie far higher. Over 8 eV ε₁ often grazes zero, so the plasmon can be many eV wide, and another zero could have counted. Its energy hasn't been tested against measurement."], "structure": {"cell": {"a": 4.456, "c": 10.295}, "sites": [["Ca", "2a", 0, 0, 0], ["Au", "4d", 0, 0.5, 0.25], ["Ge", "4e", 0, 0, 0.3818]], "relaxed_in": "r²SCAN", "starting_structure": "a measured one from the Crystallography Open Database"}, "values": {"unscreened_plasma_energy_of_free_electrons_eV": 5.86, "least_unscreened_plasma_energy_over_polarisations_eV": 5.24, "polarisation_of_plasmon_and_onset": "along c", "lowest_plasmon_eV": 13.93, "interband_onset_eV": null, "reflectance_percent": {"450 nm": 54, "550 nm": 45, "633 nm": 40, "650 nm": 40}, "permittivity_at_633_nm": {"ε1": 5.0, "ε2": 9.3}, "dip_in_reflectance": {"wavelength_nm": 630, "reflectance_percent": 40}, "interband_ε2": {"0.5 eV": 22, "0.75 eV": 19, "1 eV": 15, "1.25 eV": 9.1, "1.5 eV": 7.8, "2 eV": 9.3, "3 eV": 18, "5 eV": 6.4}, "colour_CIELAB": {"L*": 73, "a*": -1, "b*": -9, "C*": 9}, "sunlight_absorbed_by_an_opaque_piece_percent": 43, "daylight_through_a_10_nm_film_percent": 33, "width_of_hyperbolic_range_eV": 0.0, "absorption_of_a_small_sphere_in_water_um2_per_um3": {"400 to 700 nm": 14, "700 to 1350 nm": 8.8}, "mean_interband_ε2_from_800_to_2500_nm": 14}, "ground_state": {"method": "r²SCAN", "program": "dft", "energy_above_hull_meV_per_atom": 40, "magnetic_order": "none"}, "notes_on_the_results": {"notes": ["The free electrons' plasma energy is 5.86 eV (5.2 across c and 7.0 along c). The plasmon is given for light polarised along c, where the crystal conducts best. With the transitions between bands, the lowest plasmon lies at 13.93 eV, where that polarisation's ε₁ rises through zero and ε₂, with the free electrons' part, is 0.87.", "Up to 8 eV, the mean ε₂ of the transitions between bands has a local peak of 22 at 2.6 eV. For light polarised along c, the ε₂ of the transitions between bands is already over 1 at 0.3 eV, the lowest energy that is looked at, so no onset is given. A clear window, in which it stays under 1 just above the plasmon, is looked for only where the plasmon lies under 5 eV.", "At 633 nm, by axis, ε is 8.9 + 8.9i across c and −2.8 + 10i along c. Depending on the polarisation, it reflects 35% across c and 49% along c, a contrast of 14 points.", "Between 0.5 and 5 eV, a small sphere of it in water absorbs with its most prominent peak at 1.84 eV, where its cross-section for each volume is 14 μm² per μm³ and ε is −5.5 + 8.1i for the polarisation that absorbs most. By 5 eV that cross-section has risen further, to 77. The sphere's plasmon needs ε₁ near −3.5 and a small ε₂.", "From 1.45 eV to 2.85 eV, ε₁ is negative for one polarisation and positive for another. But to count as hyperbolic it has to be larger in size than ε₂ in both, and no such range is 0.05 eV wide. Within that stretch it comes nearest at 1.83 eV, where ε is 6.6 + 9.0i across c and −5.8 + 8.0i along c."]}, "run_times": {"this_property": ["r²SCAN single point with independent-particle optics (5 atoms, 600 k-points, 35 empty bands): 3.8 min on 4 vCPUs (AMD EPYC)."]}}